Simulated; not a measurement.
{"formula": "NpO2(SO4)", "space_group": "P2_1/c", "property": "refractive index and optical absorption", "method": {"name": "r²SCAN by independent particles, moved to HSE06's gap, without excitons, local fields, phonons or spin–orbit coupling", "program": "dft", "known_error": "We have no test on magnets, and in our tests on 54 other crystals with direct gaps over 1.2 eV, it missed the refractive index measured below the gap by 3% on average."}, "notes": ["Spin–orbit coupling, which is left out, splits a partly filled f shell, and may change the gap and this spectrum markedly.", "The onsets share the error of HSE06's gap. We have no test on such magnets, and in our tests on four magnetic dioxides of actinides HSE06 missed the measured gap by 0.3 eV on average.", "Coordinates of k are in the reciprocal axes of the conventional cell.", "The remaining notes are on the crystal's structure and ground state.", "A partly filled 5f shell has several states in r²SCAN, and a calculation can end in one that is up to 0.1 eV per atom above the lowest, with another gap and another ranking of the magnetic orders.", "The ground state's moments on neptunium are the spins alone, without the orbital moments that spin–orbit coupling brings. The real moments on neptunium, and their order, may be quite different, or they may vanish.", "r²SCAN puts the filled 5f levels of neptunium too high and the empty ones too low, so the real gap may be much wider than r²SCAN's, as it was by 1.5 to 2 eV in our tests of three dioxides.", "With spin–orbit coupling a gap in r²SCAN is usually too narrow, so it needn't be nearer the real one than the gap without.", "r²SCAN can choose the wrong magnetic order, or give one to a crystal that really has none."], "caution": "Some of these results are doubtful; see the notes after them.", "values": {"refractive_index_at_long_wavelengths": 1.77, "electronic_permittivity": 3.12, "refractive_index_at_589_nm": 1.81, "refractive_index_at_589_nm_by_polarisation": {"nearly perpendicular to the bc plane": 1.78, "at 8° from c": 1.81, "along b": 1.83}, "birefringence_at_long_wavelengths": 0.07, "birefringence_at_589_nm": 0.056, "abbe_number": 23, "onset_of_direct_absorption_at_1_per_μm_eV": 3.43, "onset_above_band_gap_eV": 0.03, "onset_of_direct_absorption_at_10_per_μm_eV": 4.22, "direct_absorption_at_589_nm_per_μm": 0, "efficiency_of_an_ideal_solar_cell_0.5_μm_thick_by_direct_absorption_percent": 0.9}, "structure": {"cell": {"a": 6.753, "b": 5.831, "c": 12.816, "beta": 102.67}, "sites": [["Np", "4e", 0.1854, 0.2334, 0.3371], ["S", "4e", 0.2792, 0.5404, 0.1044], ["O", "4e", 0.1048, 0.5321, 0.7736], ["O", "4e", 0.1097, 0.7053, 0.0951], ["O", "4e", 0.2577, 0.4947, 0.3983], ["O", "4e", 0.2472, 0.1577, 0.6703], ["O", "4e", 0.2884, 0.0413, 0.4968], ["O", "4e", 0.4703, 0.6562, 0.1529]], "relaxed_in": "r²SCAN", "starting_structure": "a guess, made by putting other elements into another crystal's structure, and relaxing or resizing it with learned potentials"}, "ground_state": {"method": "r²SCAN", "program": "dft", "energy_above_hull_meV_per_atom": 0, "magnetic_order": "ferromagnetic", "kind_of_order_is_decided_in_this_method": false}, "notes_on_the_results": {"notes": ["Every transition is moved up by 2.30 eV, which makes the least direct gap 3.42 eV, as in HSE06. That is also its band gap, to within 0.02 eV.", "The transition across r²SCAN's least direct gap, at a point near k = (0.29, 0.04, −0.04), is forbidden or nearly so: its Kane energy 2|p|²/m is under 0.01 eV. No transition at that point up to 3.0 eV higher has a mean Kane energy of 1 eV.", "The polarisations' onsets lie close together: their spread, from where one reaches 1 per μm to where all do, is 0.02 eV.", "Up to 10 eV, the mean ε₂, smoothed by 0.1 eV, has peaks of 3.1 at 4.9 eV, 0.87 at 6.0 eV, 1.2 at 6.6 eV and 1.9 at 8.7 eV.", "The shift exceeds the gap that it corrects, so the strength of the absorption near the edge is uncertain. Where that absorption is strong, the index is uncertain too, even at long wavelengths. In a magnet one shift for all transitions is crude, and those within an ion's own shell, which colour many such crystals, are missing. With Np, spin–orbit coupling could lower the edge by anything from almost nothing to about 1.2 eV, and no value from this spectrum is corrected for that. If p, d or f levels of Np form a band edge, spin–orbit coupling mixes them, which can brighten a weak or forbidden transition, though not one that parity forbids. r²SCAN misplaces the f levels of Np, so the transitions from or to them are unreliable.", "The remaining notes are on the crystal's structure and ground state.", "The magnetic order is undecided, since the lowest states are too close to rank with confidence."]}, "run_times": {"this_property": ["HSE06 single point with band energies, 2 runs (32 atoms, 18 k-points, bands at 11 k-points, spin-polarised): 23 to 24 min each on 16 vCPUs (Intel Xeon).", "PBEsol+U single point, 2 runs (32 atoms, 9 k-points, spin-polarised): 30 to 54 s each on 4 vCPUs (Intel Xeon).", "PBEsol+U search for the lowest filling of the orbitals (32 atoms, 9 k-points, spin-polarised, light settings): 3.4 min on 4 vCPUs (Intel Xeon).", "r²SCAN single point with independent-particle optics, 2 runs (32 atoms, 105 k-points, spin-polarised): 3.9 min (1 k-point for the optics, 90 empty bands) and 13 min (150 empty bands, k·p interpolation between the k-points) on 16 vCPUs (Intel Xeon).", "Together these used 17 vCPU-hours."]}}